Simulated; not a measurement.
{"material": "amorphous SiO₂/largely crystalline HfO₂ with an oxide layer of 50% Ti and 50% U", "family": "dipole layers between amorphous silica and largely crystalline hafnia", "design": {"dopant": "U", "codopant": "Ti", "share": 50}, "added_cations_1e14_per_cm2": {"Ti": 3.63, "U": 3.63}, "method": "Learned potentials made this structure. NEP89 quenched the two films, and PET-MAD relaxed them, and then, with every mass set to 25 u, melted the middle of the stack at 5000 K, held it at 3200 K for 4.5 ps, cooled it to 1400 K in 9 ps and then to 100 K, and relaxed it. r²SCAN at 500 eV (PAW, Γ point, dipole correction) then relaxed it for up to 12 steps, towards 0.12 eV/Å. Atoms tagged 0 stayed where the potentials put them, and those tagged 2 moved as one body. The undoped stacks' and crystalline oxides' values were calculated beforehand in the DFT code, with the same PAW files. A threshold shift is the vacuum step of a blank, which is the same stack with a layer of HfO₂, less this stack's.", "check_against_measurements": "This method missed its check: for six elements, differences between mean shifts were 0.32 V off, where 0.25 was allowed and predicting no change gives 0.44. That supports a large change's direction, and not its size. The other quantities are unchecked. Measured with Ti alone, in other stacks: about +0.25 V for 1 nm of its oxide (Maeng et al., Applied Physics Letters 96, 082905, 2010). No measured shift was compared for U.", "limits": "There is no silicon channel, gate metal or fixed charge, and the layer was put at the interface by hand. The potentials have no explicit long-range electrostatics. PET-MAD's energies favour large dipoles more than r²SCAN's do, so it probably exaggerates differences between layers. The slab's free faces can set its gap. The melt's height is fixed by an assumed volume for each oxide, which the added thickness mostly repeats.", "note": "This is one small glass. Its step scatters from glass to glass by 0.6 to 1.2 V, depending on the layer, so only the mean of many is a prediction. A state's shares are as the DFT code divides it among the atoms, and another division would give other shares.", "zero_of_the_shifts": "The blank only adds HfO₂ to HfO₂, which should shift nothing, yet its vacuum step lies 0.26 ± 0.05 V from that of the stack with no layer, for an unknown cause. So the zero of these shifts is unsure by about that much, and those from the blank were mostly more negative than the measured ones. This layer's mean shift is negative from the blank and positive from the stack with no layer, so the calculation doesn't show which way it moves a threshold.", "threshold_shift_of_all_cells_V": {"mean": -0.193, "standard_error": 0.068, "cells": 116, "mean_from_the_stack_with_no_layer": 0.072}, "r2SCAN": {"vacuum_step_hafnia_less_silica_eV": -0.818, "slab_gap_eV": 1.679, "highest_filled_state_shares": {"O": 0.95, "Si": 0.0, "Hf": 0.05, "U": 0.0, "Ti": 0.0}, "lowest_empty_state_shares": {"O": 0.09, "Si": 0.0, "Hf": 0.0, "U": 0.91, "Ti": 0.0}, "threshold_shift_V": -0.099, "largest_force_left_eV_per_angstrom": 0.225, "dopants": {"Ti": {"effective_coordination_number": 4.41, "oxygen_bond_angstrom": 1.868, "share_of_its_oxygens_on_Si": 0.14, "share_of_its_oxygens_on_Hf": 0.43}, "U": {"effective_coordination_number": 3.68, "oxygen_bond_angstrom": 1.943, "share_of_its_oxygens_on_Si": 0.13, "share_of_its_oxygens_on_Hf": 0.27}}, "Si_O_Si_bridges": 46, "oxygens_on_one_Si": 4, "O_O_bonds": 0}, "structure_from_the_learned_potentials": {"cell_angstrom": [10.5, 10.5, 30.0], "elements": "O O O O O O O O O O Si O O Si O Si O Si Si Si O O Si O Si Si O O O O O O O O O Si Si Si Si O O O O Si Si Si Si O O O O O O Si O Si Si Si O Si Si O O O Si O O O O O O O O O Hf O O Hf O O O O Hf Hf O Hf Hf O O O O O O O Hf Hf Hf O O O Hf O O O O Hf O O O O O Hf Hf O O O O Hf O O O Hf Hf O O Hf Hf O O O Hf O Hf O O Hf Hf O Hf O Hf O O O O U O O O O U Ti O Ti U U O O O Ti O O O O O O O Ti O O O O", "tags": "1111110101100110011011001100011111101000000011001010110101000101010000002122121222221111211211111221122111122212122222112121221122222111112122111111111111111111111111111111", "positions_angstrom": [[8.4, 3.071, 12.449], [5.007, 3.967, 12.688], [9.354, 8.582, 12.998], [1.515, 0.472, 9.806], [9.957, 4.657, 10.963], [4.96, 6.732, 15.532], [4.453, 9.65, 6.834], [8.868, 0.708, 13.339], [8.537, 1.467, 6.385], [8.778, 6.895, 10.959], [4.169, 5.205, 12.074], [7.376, 3.233, 5.072], [0.946, 4.693, 7.074], [2.093, 3.395, 12.781], [5.43, 0.161, 10.594], [6.876, 3.673, 8.996], [5.668, 2.308, 6.597], [6.098, 10.398, 12.018], [1.388, 2.021, 10.282], [7.638, 4.477, 6.113], [7.512, 4.732, 10.028], [6.977, 2.113, 9.512], [7.037, 1.801, 5.858], [3.736, 7.984, 8.893], [7.742, 1.921, 13.394], [0.037, 10.308, 9.559], [4.227, 7.091, 6.486], [0.634, 2.072, 6.666], [2.06, 8.692, 6.968], [7.539, 9.8, 11.616], [2.615, 4.941, 12.552], [4.182, 5.656, 10.484], [9.97, 10.086, 11.03], [10.396, 2.157, 10.926], [9.414, 6.115, 13.521], [10.15, 5.696, 7.098], [8.657, 7.176, 12.563], [1.544, 3.213, 7.404], [5.978, 0.838, 9.245], [6.539, 0.26, 5.481], [0.088, 8.867, 8.8], [5.784, 6.479, 8.463], [7.687, 3.846, 7.611], [4.573, 2.698, 7.723], [5.651, 7.705, 12.361], [4.776, 6.942, 9.644], [0.469, 8.68, 7.218], [9.09, 5.178, 5.973], [5.625, 7.762, 10.744], [5.279, 3.87, 8.638], [5.342, 9.231, 12.865], [10.352, 9.984, 6.442], [2.406, 2.538, 11.419], [8.992, 9.975, 12.281], [9.738, 0.863, 8.572], [9.885, 3.346, 11.893], [5.798, 6.813, 6.856], [8.939, 5.537, 10.084], [4.536, 1.378, 8.679], [9.944, 0.983, 6.972], [3.575, 8.362, 7.304], [7.073, 7.201, 12.914], [6.461, 5.6, 6.027], [9.982, 6.522, 17.479], [6.073, 9.755, 6.697], [4.562, 6.605, 12.84], [9.519, 5.755, 8.591], [6.605, 8.215, 6.545], [3.15, 3.108, 7.063], [6.627, 10.364, 8.113], [1.504, 2.949, 8.991], [10.481, 7.232, 6.701], [4.739, 1.411, 23.11], [2.967, 2.778, 21.037], [1.237, 8.132, 24.5], [1.234, 9.386, 22.917], [6.479, 1.276, 17.521], [6.486, 5.547, 23.399], [4.738, 7.636, 19.348], [1.239, 6.66, 23.112], [6.485, 4.173, 24.87], [8.233, 9.388, 22.917], [9.986, 5.549, 23.4], [4.739, 2.88, 24.501], [2.934, 7.973, 21.005], [1.228, 3.865, 20.779], [9.975, 1.287, 19.612], [9.953, 5.265, 21.268], [8.236, 6.663, 23.11], [10.054, 7.997, 20.991], [4.846, 10.416, 19.231], [1.24, 4.135, 22.92], [8.227, 7.745, 19.302], [6.46, 0.019, 21.274], [2.981, 6.504, 19.483], [1.264, 9.092, 20.819], [2.979, 1.296, 19.53], [2.988, 1.733, 24.927], [2.986, 4.174, 24.878], [4.691, 2.412, 19.27], [8.231, 3.908, 20.806], [9.982, 1.734, 24.927], [2.989, 6.984, 24.928], [8.258, 5.238, 19.316], [8.259, 0.066, 19.402], [6.544, 6.59, 19.632], [0.498, 3.461, 13.072], [6.486, 9.424, 24.875], [8.237, 1.416, 23.101], [4.737, 6.663, 23.108], [3.004, 0.034, 21.196], [9.984, 0.298, 23.4], [4.721, 3.857, 20.754], [6.485, 6.982, 24.927], [9.987, 6.984, 24.926], [4.743, 9.387, 22.915], [4.734, 4.135, 22.919], [2.986, 0.298, 23.4], [3.076, 5.295, 21.18], [1.217, 2.422, 19.248], [1.236, 1.411, 23.117], [4.737, 9.097, 20.783], [4.738, 8.132, 24.499], [10.041, 0.05, 21.255], [2.987, 9.425, 24.869], [8.237, 2.882, 24.496], [6.477, 1.254, 19.616], [6.503, 2.766, 21.009], [8.237, 4.14, 22.914], [6.491, 1.731, 24.924], [8.236, 8.132, 24.501], [9.985, 4.176, 24.871], [6.489, 0.295, 23.399], [4.77, 5.131, 19.108], [10.255, 10.067, 17.222], [9.948, 6.512, 19.554], [8.253, 9.135, 20.802], [0.756, 7.922, 15.599], [1.237, 2.884, 24.504], [2.982, 8.552, 16.852], [2.988, 5.546, 23.404], [9.982, 9.425, 24.872], [9.948, 2.733, 21.023], [6.45, 5.279, 21.234], [3.206, 6.013, 17.319], [9.73, 6.396, 15.587], [6.32, 1.289, 12.824], [6.365, 6.559, 17.544], [7.251, 2.558, 14.775], [1.31, 7.857, 19.017], [7.896, 2.94, 16.884], [4.896, 5.353, 17.047], [2.926, 8.226, 14.092], [4.671, 2.945, 14.377], [1.418, 9.414, 17.212], [2.724, 6.783, 15.13], [5.632, 9.379, 16.47], [8.262, 2.549, 19.149], [8.028, 7.689, 15.567], [4.89, 0.477, 16.922], [6.501, 8.032, 21.096], [4.783, 1.396, 15.392], [4.443, 4.236, 15.583], [8.78, 4.7, 15.903], [2.92, 2.687, 13.956], [1.39, 5.447, 15.304], [3.039, 0.635, 17.488], [6.346, 7.768, 16.174], [1.218, 10.435, 19.292], [6.375, 3.956, 17.222], [9.438, 2.009, 16.791], [1.208, 5.308, 19.387]]}, "structure_after_r2SCAN": {"cell_angstrom": [10.5, 10.5, 30.0], "elements": "O O O O O O O O O O Si O O Si O Si O Si Si Si O O Si O Si Si O O O O O O O O O Si Si Si Si O O O O Si Si Si Si O O O O O O Si O Si Si Si O Si Si O O O Si O O O O O O O O O Hf O O Hf O O O O Hf Hf O Hf Hf O O O O O O O Hf Hf Hf O O O Hf O O O O Hf O O O O O Hf Hf O O O O Hf O O O Hf Hf O O Hf Hf O O O Hf O Hf O O Hf Hf O Hf O Hf O O O O U O O O O U Ti O Ti U U O O O Ti O O O O O O O Ti O O O O", "tags": "1111110101100110011011001100011111101000000011001010110101000101010000002122121222221111211211111221122111122212122222112121221122222111112122111111111111111111111111111111", "positions_angstrom": [[8.439, 3.042, 12.414], [4.976, 4.22, 12.879], [9.334, 8.525, 12.985], [1.561, 0.48, 9.753], [9.979, 4.636, 10.913], [5.192, 6.952, 15.454], [4.453, 9.65, 6.834], [9.079, 0.66, 13.301], [8.537, 1.467, 6.385], [8.757, 6.86, 10.975], [4.1, 5.347, 12.112], [7.376, 3.233, 5.072], [0.946, 4.693, 7.074], [2.078, 3.45, 12.759], [5.488, 0.246, 10.657], [6.876, 3.673, 8.996], [5.668, 2.308, 6.597], [6.247, 10.47, 12.035], [1.428, 2.013, 10.28], [7.638, 4.477, 6.113], [7.508, 4.728, 10.03], [6.987, 2.112, 9.487], [7.037, 1.801, 5.858], [3.736, 7.984, 8.893], [7.973, 1.874, 13.446], [0.079, 10.313, 9.542], [4.227, 7.091, 6.486], [0.634, 2.072, 6.666], [2.06, 8.692, 6.968], [7.656, 9.862, 11.534], [2.547, 4.977, 12.402], [4.232, 5.704, 10.514], [10.129, 10.01, 11.042], [10.431, 2.128, 10.914], [9.386, 6.095, 13.564], [10.15, 5.696, 7.098], [8.612, 7.123, 12.576], [1.544, 3.213, 7.404], [5.978, 0.838, 9.245], [6.539, 0.26, 5.481], [0.088, 8.867, 8.8], [5.784, 6.479, 8.463], [7.687, 3.846, 7.611], [4.573, 2.698, 7.723], [5.639, 7.771, 12.358], [4.797, 6.974, 9.646], [0.469, 8.68, 7.218], [9.09, 5.178, 5.973], [5.633, 7.82, 10.741], [5.279, 3.87, 8.638], [5.505, 9.299, 12.881], [10.352, 9.984, 6.442], [2.426, 2.511, 11.452], [9.098, 9.935, 12.242], [9.738, 0.863, 8.572], [9.909, 3.337, 11.851], [5.798, 6.813, 6.856], [8.937, 5.524, 10.077], [4.536, 1.378, 8.679], [9.944, 0.983, 6.972], [3.575, 8.362, 7.304], [7.016, 7.132, 12.904], [6.461, 5.6, 6.027], [10.222, 7.085, 17.362], [6.073, 9.755, 6.697], [4.373, 6.831, 12.833], [9.519, 5.755, 8.591], [6.605, 8.215, 6.545], [3.15, 3.108, 7.063], [6.627, 10.364, 8.113], [1.504, 2.949, 8.991], [10.481, 7.232, 6.701], [4.884, 1.944, 23.058], [3.103, 3.297, 20.995], [1.381, 8.666, 24.448], [1.379, 9.92, 22.865], [6.624, 1.722, 17.492], [6.63, 6.081, 23.347], [4.892, 8.104, 19.34], [1.384, 7.194, 23.06], [6.63, 4.706, 24.818], [8.378, 9.922, 22.865], [10.131, 6.083, 23.348], [4.883, 3.414, 24.449], [3.049, 8.514, 20.925], [1.368, 4.393, 20.728], [10.089, 1.856, 19.482], [10.102, 5.807, 21.214], [8.381, 7.197, 23.058], [10.192, 8.519, 20.958], [5.035, 10.87, 19.135], [1.384, 4.668, 22.868], [8.386, 8.289, 19.239], [6.581, 0.537, 21.231], [3.114, 7.04, 19.435], [1.37, 9.658, 20.768], [3.097, 1.824, 19.449], [3.133, 2.266, 24.875], [3.131, 4.707, 24.826], [4.827, 2.895, 19.242], [8.348, 4.457, 20.771], [10.126, 2.268, 24.875], [3.133, 7.518, 24.876], [8.421, 5.782, 19.269], [8.39, 0.615, 19.371], [6.717, 7.12, 19.595], [0.49, 3.483, 13.045], [6.63, 9.958, 24.823], [8.382, 1.949, 23.049], [4.881, 7.196, 23.056], [3.125, 0.562, 21.095], [10.129, 0.832, 23.348], [4.854, 4.351, 20.734], [6.63, 7.515, 24.875], [10.131, 7.517, 24.874], [4.887, 9.921, 22.863], [4.878, 4.669, 22.867], [3.131, 0.832, 23.348], [3.236, 5.828, 21.11], [1.386, 2.951, 19.206], [1.38, 1.944, 23.065], [4.881, 9.598, 20.735], [4.883, 8.666, 24.447], [10.205, 0.589, 21.18], [3.131, 9.959, 24.817], [8.381, 3.416, 24.444], [6.595, 1.769, 19.607], [6.627, 3.283, 21.008], [8.381, 4.674, 22.862], [6.636, 2.265, 24.872], [8.38, 8.666, 24.449], [10.13, 4.709, 24.819], [6.633, 0.829, 23.347], [4.949, 5.564, 19.038], [10.246, 10.225, 17.085], [10.093, 7.046, 19.513], [8.408, 9.674, 20.754], [1.015, 8.352, 15.402], [1.381, 3.417, 24.452], [3.076, 8.987, 17.033], [3.132, 6.079, 23.352], [10.126, 9.959, 24.82], [10.067, 3.288, 20.906], [6.593, 5.809, 21.182], [3.403, 6.53, 17.278], [9.99, 6.702, 15.513], [6.528, 1.284, 12.934], [6.498, 6.988, 17.525], [7.847, 2.473, 14.912], [1.398, 8.372, 18.991], [8.185, 3.244, 16.901], [5.039, 5.692, 17.082], [3.494, 8.914, 14.492], [4.529, 3.264, 14.533], [1.462, 9.819, 17.191], [2.971, 7.35, 15.154], [5.829, 9.7, 16.438], [8.278, 3.116, 19.118], [8.227, 7.851, 15.499], [5.069, 0.799, 16.954], [6.662, 8.561, 21.047], [4.995, 1.735, 15.371], [4.359, 4.47, 15.829], [9.357, 4.929, 16.099], [2.832, 2.866, 14.047], [1.702, 5.937, 15.168], [3.222, 1.082, 17.432], [6.52, 8.074, 16.096], [1.283, 10.95, 19.144], [6.725, 4.413, 16.904], [9.759, 2.29, 17.254], [1.353, 5.832, 19.327]]}, "run_times": ["melt and quench of 2 cells with the learned potential PET-MAD, 64 runs (172 atoms): 2,239 to 7,518 s each on 4 vCPUs (AMD EPYC, Intel Xeon).", "r²SCAN relaxation, 127 runs (172 atoms): 419 to 7,161 s each on 16 vCPUs (AMD EPYC, Intel Xeon).", "HSE06 single point, 3 runs (172 atoms): 728 to 854 s each on 16 vCPUs (AMD EPYC)."]}